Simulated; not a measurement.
{"formula": "CaVSb2O8", "space_group": "Cmmm", "property": "infrared spectrum", "method": {"name": "r²SCAN+U (U = 1 eV on V), from the harmonic vibrations at Γ and the Born charges, with those charges from Berry phases, and with the electronic permittivity in HSE06", "program": "dft", "known_error": "In our tests of r²SCAN on 200 measured infrared and Raman lines of 41 crystals, half of the frequencies were within 1.6% and nine in ten within 7%, soft ones worst, but no intensity was compared with a measurement; none of those tests was on a magnet."}, "notes": ["In our tests HSE06's electronic permittivity was 5% below the measured one in MnO, and 7 to 25% below PBEsol+U's in four oxides.", "By symmetry, the optical modes are 5Ag + 3B1g + 3B2g + 4B3g, seen in Raman spectra alone; 6B1u + 5B2u + 6B3u, seen in infrared spectra alone; and Au, seen in neither.", "Only a few kinds of bond are examined in naming a mode's motion, so it may also stretch others.", "The lines are at their harmonic, transverse frequencies. Stability away from Γ wasn't calculated. Intensities are areas, averaged over directions and for a mole of the formula as it's written. A relative one has the largest as 100, and is null where symmetry forbids the line. Brackets give the direction of the field that is absorbed. Only the main shares of the kinetic energy are given.", "The values leave out spin–orbit coupling.", "The remaining notes are on the crystal's structure and ground state.", "r²SCAN+U can choose the wrong magnetic order, or give one to a crystal that really has none.", "A U can give moments to a compound with one d electron that really has none, as it does the metal SrVO₃, and VO₂, whose ions really pair."], "structure": {"cell": {"a": 6.561, "b": 6.913, "c": 6.27}, "sites": [["Ca", "2a", 0, 0, 0], ["V", "2d", 0, 0, 0.5], ["Sb", "4l", 0, 0.5, 0.2551], ["O", "4i", 0, 0.3234, 0], ["O", "4j", 0, 0.3031, 0.5], ["O", "8o", 0.2036, 0, 0.2857]], "relaxed_in": "r²SCAN+U (U = 1 eV on V)", "starting_structure": "a calculated one from the Alexandria database"}, "values": {"infrared_active_lines": 17, "strongest_line_cm-1": 633, "its_intensity_km_per_mol": 3079, "total_intensity_km_per_mol": 13517, "highest_polar_longitudinal_frequency_cm-1": 858, "lines": [{"frequency_cm-1": 105, "symmetry": "B1g", "relative_intensity": null, "raman_active": true, "kinetic_energy": "O 100%"}, {"frequency_cm-1": 137, "symmetry": "B3g", "relative_intensity": null, "raman_active": true, "kinetic_energy": "Sb 96%"}, {"frequency_cm-1": 138, "symmetry": "B2g", "relative_intensity": null, "raman_active": true, "kinetic_energy": "O 70%, Sb 30%"}, {"frequency_cm-1": 153, "symmetry": "B3u (∥ a)", "relative_intensity": 12, "raman_active": false, "kinetic_energy": "Ca 56%, O 42%"}, {"frequency_cm-1": 154, "symmetry": "B2u (∥ b)", "relative_intensity": 39, "raman_active": false, "kinetic_energy": "V 79%, O 16%", "motion": "stretches V–O"}, {"frequency_cm-1": 181, "symmetry": "B1u (∥ c)", "relative_intensity": 0, "raman_active": false, "kinetic_energy": "Sb 34%, V 26%, Ca 25%"}, {"frequency_cm-1": 222, "symmetry": "B2u (∥ b)", "relative_intensity": 23, "raman_active": false, "kinetic_energy": "O 62%, Ca 33%"}, {"frequency_cm-1": 234, "symmetry": "B2g", "relative_intensity": null, "raman_active": true, "kinetic_energy": "Sb 63%, O 37%"}, {"frequency_cm-1": 245, "symmetry": "B3g", "relative_intensity": null, "raman_active": true, "kinetic_energy": "O 100%"}, {"frequency_cm-1": 258, "symmetry": "Au", "relative_intensity": null, "raman_active": false, "kinetic_energy": "O 100%"}, {"frequency_cm-1": 259, "symmetry": "B1g", "relative_intensity": null, "raman_active": true, "kinetic_energy": "O 100%"}, {"frequency_cm-1": 264, "symmetry": "B3u (∥ a)", "relative_intensity": 27, "raman_active": false, "kinetic_energy": "O 50%, V 22%, Ca 22%"}, {"frequency_cm-1": 301, "symmetry": "B2u (∥ b)", "relative_intensity": 0, "raman_active": false, "kinetic_energy": "Ca 47%, Sb 29%, O 20%"}, {"frequency_cm-1": 331, "symmetry": "B1u (∥ c)", "relative_intensity": 64, "raman_active": false, "kinetic_energy": "O 56%, V 40%", "motion": "stretches V–O"}, {"frequency_cm-1": 334, "symmetry": "Ag", "relative_intensity": null, "raman_active": true, "kinetic_energy": "Sb 95%"}, {"frequency_cm-1": 334, "symmetry": "B3u (∥ a)", "relative_intensity": 28, "raman_active": false, "kinetic_energy": "O 90%"}, {"frequency_cm-1": 400, "symmetry": "B1u (∥ c)", "relative_intensity": 61, "raman_active": false, "kinetic_energy": "Ca 56%, O 35%"}, {"frequency_cm-1": 406, "symmetry": "B3u (∥ a)", "relative_intensity": 2, "raman_active": false, "kinetic_energy": "V 52%, Sb 31%"}, {"frequency_cm-1": 414, "symmetry": "B1g", "relative_intensity": null, "raman_active": true, "kinetic_energy": "O 100%"}, {"frequency_cm-1": 441, "symmetry": "B3g", "relative_intensity": null, "raman_active": true, "kinetic_energy": "O 100%", "motion": "stretches Sb–O"}, {"frequency_cm-1": 479, "symmetry": "B2u (∥ b)", "relative_intensity": 12, "raman_active": false, "kinetic_energy": "O 89%", "motion": "stretches Sb–O"}, {"frequency_cm-1": 500, "symmetry": "B3u (∥ a)", "relative_intensity": 14, "raman_active": false, "kinetic_energy": "O 90%", "motion": "stretches V–O"}, {"frequency_cm-1": 504, "symmetry": "B1u (∥ c)", "relative_intensity": 21, "raman_active": false, "kinetic_energy": "O 82%", "motion": "stretches Sb–O"}, {"frequency_cm-1": 512, "symmetry": "B3g", "relative_intensity": null, "raman_active": true, "kinetic_energy": "O 97%", "motion": "stretches Sb–O"}, {"frequency_cm-1": 546, "symmetry": "B2g", "relative_intensity": null, "raman_active": true, "kinetic_energy": "O 93%", "motion": "stretches Sb–O"}, {"frequency_cm-1": 556, "symmetry": "Ag", "relative_intensity": null, "raman_active": true, "kinetic_energy": "O 99%", "motion": "stretches Sb–O and V–O"}, {"frequency_cm-1": 566, "symmetry": "B1u (∥ c)", "relative_intensity": 2, "raman_active": false, "kinetic_energy": "O 90%", "motion": "stretches Sb–O"}, {"frequency_cm-1": 572, "symmetry": "B2u (∥ b)", "relative_intensity": 30, "raman_active": false, "kinetic_energy": "O 87%", "motion": "stretches Sb–O"}, {"frequency_cm-1": 589, "symmetry": "Ag", "relative_intensity": null, "raman_active": true, "kinetic_energy": "O 98%"}, {"frequency_cm-1": 633, "symmetry": "B3u (∥ a)", "relative_intensity": 100, "raman_active": false, "kinetic_energy": "O 90%", "motion": "stretches Sb–O"}, {"frequency_cm-1": 693, "symmetry": "B1u (∥ c)", "relative_intensity": 3, "raman_active": false, "kinetic_energy": "O 94%", "motion": "stretches Sb–O"}, {"frequency_cm-1": 732, "symmetry": "Ag", "relative_intensity": null, "raman_active": true, "kinetic_energy": "O 98%", "motion": "stretches Sb–O"}, {"frequency_cm-1": 783, "symmetry": "Ag", "relative_intensity": null, "raman_active": true, "kinetic_energy": "O 100%", "motion": "stretches Sb–O and V–O"}]}, "ground_state": {"method": "r²SCAN+U", "program": "dft", "energy_above_hull_meV_per_atom": 122, "magnetic_order": "antiferromagnetic"}, "notes_on_the_results": {"notes": ["The Born charges, as means over directions and each element's atoms, are 2.54 for Ca, 5.57 for V, 5.27 for Sb and −2.33 for O. A line's dipole needn't follow from the mean Born charges, since their principal values run from 1.89 to 3.13 for Ca, from 4.01 to 6.11 for Sb and from −4.44 to −1.23 for O."]}, "run_times": {"this_property": ["r²SCAN+U finite-difference Γ-point phonons with their ground state (24 atoms, 75 k-points, spin-polarised): 9.6 min on 16 vCPUs (Intel Xeon).", "r²SCAN+U single point with Berry-phase polarisation, 18 runs (24 atoms, 6×6×6 k-mesh, spin-polarised): 17 s to 2.8 min each on 16 vCPUs, summing to 21 min.", "HSE06 single point (24 atoms, 32 k-points, spin-polarised): 2.4 min on 16 vCPUs (AMD EPYC).", "HSE06 DFPT permittivity and Born charges with their ground state (24 atoms, 32 k-points, further k-points of its own for the field's response, spin-polarised): 8.5 min on 32 vCPUs (Intel Xeon).", "Together these used 13 vCPU-hours."]}}